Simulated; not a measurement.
{"formula": "Sb2Te2Se", "space_group": "R-3m", "property": "doping limits", "method": {"name": "r²SCAN+rVV10 supercells of the charged native defects, at one k-point, corrected for their size, and set against HSE06's band edges", "program": "VASP 6.6.1, with our DFT code for the band edges and the permittivity, and pydefect 0.10.1 for the correction", "known_error": "Where two crystals' limits differed by 0.75 eV or more, the one with the lower value had reached the higher measured carrier density in 26 of 26 p-type pairs, mostly against three oxides, and 36 of 47 n-type ones, and in wide gaps the limits can be too hopeful by 0.7 eV or more."}, "notes": ["A limit is the Fermi level at which the first of these native defects costs nothing, and says nothing of whether a dopant dissolves or is shallow.", "The remaining notes are on the crystal's structure and ground state.", "The ground state's two gaps alone don't show whether spin–orbit coupling has inverted the bands.", "Without spin–orbit coupling, a narrow gap in r²SCAN+rVV10 of a compound of Sb, Te, Hg or Tl can be too wide as well as too narrow.", "With spin–orbit coupling a gap in r²SCAN+rVV10 is usually too narrow, unless the bands are inverted, so it needn't be nearer the real one than the gap without."], "caution": "The crystal's structure or ground state is in some doubt; see the notes after the results.", "values": {"host_band_gap_eV": 0.35, "p_type_limit_above_valence_band_eV": -0.46, "n_type_limit_below_conduction_band_eV": 0.05, "growth_for_these_limits": "the best for each doping"}, "structure": {"cell": {"a": 4.199, "c": 30.499}, "sites": [["Sb", "6c", 0, 0, 0.3919], ["Te", "6c", 0, 0, 0.218], ["Se", "3a", 0, 0, 0]], "relaxed_in": "r²SCAN+rVV10", "starting_structure": "a measured one from the Crystallography Open Database"}, "ground_state": {"method": "r²SCAN+rVV10", "program": "our DFT code", "energy_above_hull_meV_per_atom": 0, "magnetic_order": "none"}, "notes_on_the_results": {"notes": ["The limits are from vacancies of Sb, Te and Se; interstitial Sb, Te and Se; the antisites Se on Sb, Te on Sb, Sb on Se and Sb on Te. Net charges are in brackets, with any spin. With its electrons paired, each is taken at its usual charges. Unpaired electrons are tried where one of those states has a level for them. A listed state needn't be the defect's stable one anywhere in the gap, and at a high charge may include carriers that the host traps beside it. The supercell has 50 atoms, and its images lie 11.1 Å apart. There, at one mean-value k-point, away from Γ, VASP relaxed 22 defect structures with PBEsol, and then, with r²SCAN+rVV10, each defect's best at each charge that it held. A relaxation stops, often at its first step in the second functional, once it is predicted to gain under 4 meV more in the first or 8 meV in the second, and that gain is counted. One that runs out of steps may have up to 50 meV left. The size correction (after Kumagai and Oba) uses a static permittivity of 20 to 151 by axis, from our DFT code's perturbation theory with r²SCAN. That functional gives this crystal a direct gap of only 0.21 eV, so the permittivity is a rough one, from a coarse k-mesh that avoids the points of high symmetry.", "Aligned by the mean electrostatic potential, HSE06's valence-band top lies 0.12 eV below r²SCAN+rVV10's, and its conduction-band bottom 0.06 eV above r²SCAN+rVV10's, whose gap is 0.16 eV with the supercell's settings. These values leave out spin–orbit coupling, which narrows the ground state's gap by 0.11 eV. The chemical potentials are bounded by the crystal's competing phases, calculated in our DFT code with r²SCAN+rVV10 at 0 K. Any lower form of its own formula is ignored.", "p-type limit: −0.46 eV, counted from the valence-band top into the gap, and so inside the band. Only with the Fermi level there would interstitial Sb (3+) cost nothing. This is in the growth that favours p-type doping most, with chemical potentials, counted from the elements at 0 K, of −0.38 eV for Sb, 0.00 eV for Te and −0.23 eV for Se, in equilibrium with elemental Te and solid Sb₂Se₃ from the Materials Project.", "In that growth, with the Fermi level at the valence-band top, the formation energies, in the order in which the donors would pin it, are 1.39 eV for interstitial Sb (3+), 0.48 eV for Te on Sb (+), 1.16 eV for the Se vacancy (2+), 1.25 eV for the Te vacancy (2+) and 1.29 eV for Se on Sb (+). Interstitial Sb (3+) has 6 Te at 2.99 Å and 2 Sb at 3.59 Å.", "n-type limit: 0.05 eV, counted from the conduction-band bottom into the gap. With the Fermi level there, the Sb vacancy (3−) and Sb on Te (−) cost nothing. By HSE06's edges that is too near the edge to tell whether n-type doping is hindered. This is in the growth that favours n-type doping most, with chemical potentials, counted from the elements at 0 K, of 0.00 eV for Sb, −0.21 eV for Te and −0.56 eV for Se, in equilibrium with solid Sb₂Te₃ from the Materials Project.", "In that growth, with the Fermi level at the conduction-band bottom, the formation energies, in the order in which the acceptors would pin it, are −0.16 eV for the Sb vacancy (3−), −0.05 eV for Sb on Te (−), 0.23 eV for Sb on Se (−), 1.47 eV for the Se vacancy (3−, spin 1/2), 1.29 eV for the Se vacancy (2−), 2.57 eV for interstitial Te (2−), 2.79 eV for interstitial Se (2−) and 2.63 eV for interstitial Te (−, spin 1/2). Where a defect costs more at a greater charge, by these energies it never takes that charge with the Fermi level in the gap. Around the Sb vacancy (3−), its 3 nearest Te (at first 2.98 Å away) move about 0.1 Å inwards, and its 3 nearest Se (at first 3.01 Å away) move about 0.05 Å outwards.", "Interstitial Sb (5+) and interstitial Sb (4+) are left out, since each doesn't hold that charge here, and takes electrons from the valence band or from distant atoms. The Te vacancy (2−), the Te vacancy (−) and interstitial Se (−) are left out, since each doesn't hold that charge here, and gives electrons to the conduction band or to distant atoms. Whether a defect holds a charge was tested only in PBEsol or r²SCAN, so a state that is left out might be held with the Fermi level between r²SCAN's band edge and HSE06's. Both limits lie beyond r²SCAN's own band edges, so such a state could pin the Fermi level sooner. A hole or an electron in a wide orbital that is made of a band's own states is taken to move with that band's edge from r²SCAN to HSE06. The formation energies above include that change, which is 0.06 eV for the Se vacancy (3−, spin 1/2) and 0.12 eV for interstitial Te (−, spin 1/2).", "The remaining notes are on the crystal's structure and ground state.", "Learned potentials relaxed some other structures of this formula and put them higher, and DFT didn't calculate them, so one may still be lower."]}, "run_times": {"this_property": ["Our DFT code, r²SCAN single point, 2 runs (5 atoms): 6 s (100 k-points) and 8 s (338 k-points) on 4 vCPUs (AMD EPYC).", "Our DFT code, r²SCAN single point with band energies, 4 runs (5 atoms): from 3 s (121 k-points, bands at 4 k-points) to 10 s (169 k-points, bands at 88 k-points) on 4 vCPUs (AMD EPYC), summing to 22 s.", "Our DFT code, HSE06 single point with band energies, 4 runs (5 atoms, 100 k-points): from 37 s (bands at 3 k-points) to 56 s (bands at 4 k-points) on 16 vCPUs (AMD EPYC), summing to 3.1 min.", "Our DFT code, r²SCAN DFPT permittivity and Born charges with their ground state (5 atoms, 64 k-points): 3.5 min on 4 vCPUs (AMD EPYC).", "Our DFT code, r²SCAN DFPT Γ-point phonons with their ground state (5 atoms, 64 k-points): 4.2 min on 4 vCPUs (AMD EPYC).", "pydefect, finite-size charge corrections, 35 runs: 2 to 4 s each on 4 vCPUs, summing to 91 s.", "Its runs, timed or not, include those on the perfect crystal, and any on an element, but not those behind its hull of competing phases."]}}